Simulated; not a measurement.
{"formula": "NaEuS2", "space_group": "R-3m", "property": "Mössbauer parameters", "of": {"nucleus": "151Eu"}, "method": {"name": "r²SCAN", "program": "dft", "known_error": "In our tests its isomer shifts missed 26 measured ones by 1.3 mm/s on average, of a range of 14."}, "notes": ["The parameters are for atoms at rest. Velocities are for the γ ray of 21.54 keV. The coupling is eQVzz, for the ground level's tabulated quadrupole moment Q of +903 mb (Stone, IAEA, INDC(NDS)-0833, 2021).", "The isomer shift is against EuF₃, from the density at the nucleus by a straight line that is fitted to the measured shifts of 26 sites. It spreads the shifts of Eu(II) about half as widely again as they are measured. For Eu(III) it has held only in oxides and a fluoride. Beside Cl and Br, r²SCAN left that ion partly divalent, and its shift 4 mm/s too low. We haven't compared this nucleus's calculated couplings with measured ones.", "Spin–orbit coupling is left out, which can move the gradients at and beside Eu. In our tests it moved some heavy elements' by next to nothing, and Bi's in Bi₂Se₃ by over half.", "The gradients are those of the magnetic state, whose order, uneven filling of the orbitals or slight distortion can give a site a gradient or an asymmetry that the structure's symmetry forbids.", "In a metal, Eu that is really trivalent or of intermediate valence can come out too nearly divalent, with a shift that is several mm/s too low.", "The remaining notes are on the crystal's structure and ground state.", "r²SCAN can make the volume of a compound of divalent Eu 5% too small. It also binds trivalent Eu too weakly, by about 0.6 eV for each Eu atom beyond its usual error, in our test against measurement.", "r²SCAN can choose the wrong magnetic order in a metal."], "caution": "The crystal's structure or ground state is in some doubt; see the notes after the results.", "values": {"sites": {"Eu": {"isomer_shift_mm_per_s": -2.0, "quadrupole_coupling_mm_per_s": null}}}, "structure": {"cell": {"a": 4.108, "c": 19.548}, "sites": [["Na", "3a", 0, 0, 0], ["Eu", "3b", 0, 0, 0.5], ["S", "6c", 0, 0, 0.2437]], "relaxed_in": "r²SCAN", "starting_structure": "a calculated one from the Materials Project"}, "ground_state": {"method": "r²SCAN", "program": "dft", "energy_above_hull_meV_per_atom": 38, "magnetic_order": "ferromagnetic", "kind_of_order_is_decided_in_this_method": false}, "notes_on_the_results": {"notes": ["At Eu the calculation gives a quadrupole coupling eQVzz of +5.85 mm/s, from Vzz = +4.66 along c and η = 0, with Vzz in 10²¹ V/m².", "No quadrupole coupling is given as a value, since the f shell isn't half full, and this calculation can't be relied on for which of its orbitals are filled.", "No hyperfine field is given, since in our tests at Eu and Gd its contact part was 3 to 8 times the whole measured field.", "The remaining notes are on the crystal's structure and ground state.", "Learned potentials relaxed some other structures of this formula and put them higher, and DFT didn't calculate them, so one may still be lower.", "Its Eu has a moment of about 6 μB, which marks it as trivalent, or nearly so. The real trivalent ion has no moment in its ground state, since its orbital moment, which is left out here, cancels its spin. r²SCAN also puts its one empty majority-spin 4f level at or just above the Fermi level, which closes any real gap or makes it far too narrow.", "The magnetic order is undecided, since the lowest states are too close to rank with confidence.", "r²SCAN puts europium's filled 4f states too high, which often closes a gap, and then makes its magnetic order unreliable. In that functional the crystal's electrons nearly fill whole bands, so the real one may well be a semiconductor."]}, "run_times": {"this_property": ["r²SCAN single point with electric field gradients, 2 runs (4 atoms, spin-polarised): 31 s (4,000 k-points) and 75 s (10,976 k-points) on 16 vCPUs (AMD EPYC)."]}}